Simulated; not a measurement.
{"formula": "NaFeZr2F11", "space_group": "C2/m", "property": "a calculation that gave no result", "of": {"calculation": "the vibrations' shifts with pressure"}, "method": {"name": "the vibrations' shifts with pressure, for the crystal as relaxed in r²SCAN+U (U = 2.5 eV on Fe)", "program": "dft"}, "notes": ["The remaining notes are on the crystal's structure and ground state.", "In our tests on five chlorides and bromides, the gap in r²SCAN with a U was up to 1.5 eV too narrow. We have tested no fluoride, whose gap may be several eV too narrow.", "r²SCAN+U can choose the wrong magnetic order, or give one to a crystal that really has none."], "caution": "Some of these results are doubtful; see the notes after them.", "structure": {"cell": {"a": 9.152, "b": 6.764, "c": 7.823, "beta": 116.49}, "sites": [["Na", "2a", 0, 0, 0], ["Fe", "2c", 0, 0, 0.5], ["Zr", "4i", 0.4948, 0, 0.7654], ["F", "2d", 0, 0.5, 0.5], ["F", "4g", 0, 0.3294, 0], ["F", "4i", 0.2457, 0, 0.6514], ["F", "4i", 0.267, 0, 0.1068], ["F", "8j", 0.0188, 0.2078, 0.3094]], "relaxed_in": "r²SCAN+U (U = 2.5 eV on Fe)", "starting_structure": "a measured one from the Crystallography Open Database"}, "ground_state": {"method": "r²SCAN+U", "program": "dft", "energy_above_hull_meV_per_atom": 3, "magnetic_order": "antiferromagnetic", "kind_of_order_is_decided_in_this_method": false}, "notes_on_the_results": {"notes": ["No shifts with pressure are given, since the cell's shape doesn't follow smoothly.", "The remaining notes are on the crystal's structure and ground state.", "The magnetic order is undecided, since the lowest states are too close to rank with confidence.", "The gap depends on the order: in r²SCAN+U and on the same k-points, another state, with a net moment of 4.0 μB per formula unit, has a gap that is 0.05 eV narrower."]}, "run_times": {"this_calculation": ["r²SCAN+U relaxation in a fixed cell, 11 runs (30 atoms, 96 k-points, spin-polarised): from 75 s (3 steps) to 8.2 min (5 steps) on 16 vCPUs, summing to 30 min."]}}